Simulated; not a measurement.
{"material": "amorphous SiO₂/largely crystalline HfO₂ with an oxide layer of 50% Lu and 50% Ti", "family": "dipole layers between amorphous silica and largely crystalline hafnia", "design": {"dopant": "Lu", "codopant": "Ti", "share": 50}, "added_cations_1e14_per_cm2": {"Lu": 3.63, "Ti": 3.63}, "method": "Learned potentials made this structure. NEP89 quenched the two films, and PET-MAD relaxed them, and then, with every mass set to 25 u, melted the middle of the stack at 5000 K, held it at 3200 K for 4.5 ps, cooled it to 1400 K in 9 ps and then to 100 K, and relaxed it. r²SCAN at 500 eV (PAW, Γ point, dipole correction) then relaxed it for up to 12 steps, towards 0.12 eV/Å. Atoms tagged 0 stayed where the potentials put them, and those tagged 2 moved as one body. The undoped stacks' and crystalline oxides' values were calculated beforehand in the DFT code, with the same PAW files. A threshold shift is the vacuum step of a blank, which is the same stack with a layer of HfO₂, less this stack's.", "check_against_measurements": "This method missed its check: for six elements, differences between mean shifts were 0.32 V off, where 0.25 was allowed and predicting no change gives 0.44. That supports a large change's direction, and not its size. The other quantities are unchecked. No measured shift was compared for Lu. Measured with Ti alone, in other stacks: about +0.25 V for 1 nm of its oxide (Maeng et al., Applied Physics Letters 96, 082905, 2010).", "limits": "There is no silicon channel, gate metal or fixed charge, and the layer was put at the interface by hand. The potentials have no explicit long-range electrostatics. PET-MAD's energies favour large dipoles more than r²SCAN's do, so it probably exaggerates differences between layers. The slab's free faces can set its gap. The melt's height is fixed by an assumed volume for each oxide, which the added thickness mostly repeats.", "note": "This is one small glass. Its step scatters from glass to glass by 0.6 to 1.2 V, depending on the layer, so only the mean of many is a prediction. A state's shares are as the DFT code divides it among the atoms, and another division would give other shares.", "zero_of_the_shifts": "The blank only adds HfO₂ to HfO₂, which should shift nothing, yet its vacuum step lies 0.26 ± 0.05 V from that of the stack with no layer, for an unknown cause. So the zero of these shifts is unsure by about that much, and those from the blank were mostly more negative than the measured ones. This layer's mean shift is negative from the blank and positive from the stack with no layer, so the calculation doesn't show which way it moves a threshold.", "threshold_shift_of_all_cells_V": {"mean": -0.128, "standard_error": 0.069, "cells": 127, "mean_from_the_stack_with_no_layer": 0.135}, "r2SCAN": {"vacuum_step_hafnia_less_silica_eV": -1.43, "slab_gap_eV": 3.154, "highest_filled_state_shares": {"Si": 0.01, "O": 0.92, "Hf": 0.01, "Lu": 0.06, "Ti": 0.0}, "lowest_empty_state_shares": {"Si": 0.0, "O": 0.18, "Hf": 0.04, "Lu": 0.0, "Ti": 0.78}, "threshold_shift_V": -0.098, "largest_force_left_eV_per_angstrom": 0.083, "dopants": {"Lu": {"effective_coordination_number": 4.7, "oxygen_bond_angstrom": 2.175, "share_of_its_oxygens_on_Si": 0.47, "share_of_its_oxygens_on_Hf": 0.47}, "Ti": {"effective_coordination_number": 4.06, "oxygen_bond_angstrom": 1.86, "share_of_its_oxygens_on_Si": 0.18, "share_of_its_oxygens_on_Hf": 0.65}}, "Si_O_Si_bridges": 41, "oxygens_on_one_Si": 14, "O_O_bonds": 0}, "structure_from_the_learned_potentials": {"cell_angstrom": [10.5, 10.5, 29.0], "elements": "Si O O O O O O O O O Si O Si O O Si Si Si O O O O Si O O O O O Si O O Si O O O Si Si O O O O O O O O Si O Si O O Si Si Si O Si Si Si Si O O Si O O Si O O O Si O O Si O O O Hf Hf Hf O O Hf Hf O O O O Hf O O O Hf O O Hf O O O Hf O O Hf Hf Hf O Hf O O O O Hf O Hf O O O Hf Hf O O O O Hf O Hf O Hf O O O O Hf O O O O O O O Hf O O O O Hf Hf Lu O O O Ti Lu O O O Ti O O O Lu O O O Ti O Ti O Lu", "tags": "1011111110001011000010010010010011111100010010001011111110001100110001112112111111112222111212121212212112212222211121222121221212221121112112221111111111111111111111", "positions_angstrom": [[7.285, 4.458, 12.599], [1.604, 3.578, 8.575], [8.777, 1.928, 9.31], [10.216, 3.694, 10.471], [7.095, 5.957, 11.927], [8.543, 9.946, 10.008], [9.318, 1.374, 11.696], [4.084, 6.293, 10.8], [5.123, 9.136, 10.558], [5.848, 6.997, 8.938], [1.526, 3.075, 7.042], [8.261, 9.441, 5.311], [9.013, 2.666, 10.708], [1.726, 1.472, 6.976], [9.745, 6.838, 11.841], [3.212, 6.295, 14.276], [8.939, 3.014, 5.957], [4.393, 4.19, 6.984], [9.164, 0.213, 7.434], [5.529, 4.785, 5.925], [2.717, 9.884, 10.066], [5.599, 0.946, 6.139], [9.341, 0.075, 5.816], [2.033, 7.746, 18.415], [7.541, 5.536, 7.495], [2.897, 3.779, 6.378], [5.973, 3.94, 13.296], [0.413, 10.182, 5.554], [8.28, 0.438, 8.754], [2.792, 5.332, 12.978], [4.138, 5.215, 8.217], [7.196, 8.347, 5.943], [1.739, 5.287, 10.493], [7.63, 8.375, 12.097], [0.44, 0.362, 9.896], [0.367, 7.944, 11.478], [1.309, 9.598, 9.371], [7.814, 3.473, 11.422], [1.435, 9.415, 7.794], [3.192, 10.084, 5.906], [8.231, 4.339, 5.254], [10.225, 9.388, 12.09], [5.116, 2.912, 7.68], [6.744, 0.899, 8.469], [8.279, 6.905, 9.765], [7.1, 5.345, 5.935], [7.702, 2.66, 6.98], [7.386, 6.855, 8.439], [0.499, 8.287, 9.902], [7.171, 6.848, 5.255], [1.301, 3.76, 10.159], [4.347, 6.49, 9.167], [2.511, 1.418, 16.304], [8.493, 4.72, 13.718], [4.049, 9.237, 9.416], [8.195, 7.044, 11.378], [9.777, 0.019, 10.958], [1.708, 10.411, 6.538], [7.702, 8.119, 7.472], [9.097, 1.572, 5.165], [1.932, 2.424, 12.752], [2.092, 2.744, 11.136], [4.488, 10.1, 8.135], [6.295, 1.896, 7.278], [1.832, 7.478, 11.924], [1.529, 0.833, 12.993], [5.653, 8.899, 5.961], [4.717, 10.113, 6.526], [10.487, 3.394, 6.468], [9.285, 1.056, 14.216], [2.628, 6.077, 11.572], [3.483, 7.795, 8.799], [4.704, 5.902, 23.835], [1.073, 6.015, 20.263], [3.38, 7.48, 19.761], [6.143, 9.405, 22.308], [8.79, 8.886, 16.941], [5.859, 9.719, 13.769], [9.001, 8.258, 19.153], [8.93, 0.307, 19.945], [4.626, 3.408, 14.736], [3.146, 0.051, 15.598], [8.372, 0.09, 18.083], [7.206, 7.584, 17.381], [2.262, 5.904, 23.784], [0.892, 2.404, 22.303], [9.955, 9.404, 23.834], [5.028, 0.655, 22.017], [4.093, 7.439, 13.588], [5.332, 0.419, 19.506], [2.012, 0.834, 17.731], [10.277, 7.654, 22.02], [5.182, 10.043, 15.638], [5.029, 7.653, 22.021], [0.145, 9.646, 15.656], [10.278, 4.155, 22.019], [10.322, 6.629, 18.778], [2.262, 2.404, 23.776], [3.534, 2.624, 16.292], [8.808, 4.152, 23.412], [6.146, 2.404, 22.313], [8.918, 3.732, 18.209], [9.955, 5.903, 23.834], [7.094, 7.387, 19.467], [3.617, 9.937, 19.801], [5.028, 4.152, 22.02], [2.304, 0.651, 21.821], [3.374, 2.626, 13.485], [0.893, 5.905, 22.308], [2.262, 9.407, 23.781], [3.556, 4.151, 23.409], [7.513, 2.406, 23.79], [7.556, 4.149, 21.828], [5.554, 0.478, 17.573], [5.267, 4.091, 19.285], [1.983, 4.175, 19.662], [7.556, 0.659, 21.828], [1.151, 2.398, 20.237], [7.555, 7.653, 21.827], [4.703, 9.403, 23.832], [3.556, 0.652, 23.406], [8.838, 2.37, 16.627], [6.142, 5.902, 22.31], [3.556, 2.959, 19.206], [3.557, 7.652, 23.41], [7.513, 9.407, 23.781], [6.636, 9.531, 20.148], [2.306, 4.155, 21.822], [4.55, 8.256, 16.236], [8.807, 7.653, 23.411], [9.956, 2.402, 23.832], [10.277, 0.653, 22.016], [5.324, 5.242, 17.635], [0.417, 10.014, 20.003], [4.704, 2.401, 23.835], [3.598, 5.49, 19.687], [9.082, 2.18, 19.547], [1.978, 0.669, 19.651], [7.513, 5.905, 23.783], [8.555, 5.661, 18.974], [5.117, 7.701, 18.866], [2.305, 7.653, 21.826], [0.893, 9.404, 22.307], [8.808, 0.653, 23.411], [5.463, 8.171, 12.305], [10.337, 7.522, 17.023], [6.214, 5.73, 20.241], [5.898, 2.226, 20.2], [5.564, 6.726, 16.723], [1.824, 8.426, 16.377], [9.136, 4.926, 16.265], [6.601, 6.083, 15.311], [6.853, 3.12, 18.004], [7.159, 1.62, 16.845], [1.959, 6.884, 15.076], [0.735, 3.32, 13.354], [6.068, 1.957, 15.43], [9.798, 3.252, 14.83], [1.081, 1.839, 15.578], [0.396, 4.483, 18.35], [4.098, 5.311, 15.237], [8.338, 6.074, 15.124], [8.61, 7.922, 14.953], [0.451, 0.502, 14.454], [7.351, 10.116, 15.872], [8.012, 9.701, 13.859]]}, "structure_after_r2SCAN": {"cell_angstrom": [10.5, 10.5, 29.0], "elements": "Si O O O O O O O O O Si O Si O O Si Si Si O O O O Si O O O O O Si O O Si O O O Si Si O O O O O O O O Si O Si O O Si Si Si O Si Si Si Si O O Si O O Si O O O Si O O Si O O O Hf Hf Hf O O Hf Hf O O O O Hf O O O Hf O O Hf O O O Hf O O Hf Hf Hf O Hf O O O O Hf O Hf O O O Hf Hf O O O O Hf O Hf O Hf O O O O Hf O O O O O O O Hf O O O O Hf Hf Lu O O O Ti Lu O O O Ti O O O Lu O O O Ti O Ti O Lu", "tags": "1011111110001011000010010010010011111100010010001011111110001100110001112112111111112222111212121212212112212222211121222121221212221121112112221111111111111111111111", "positions_angstrom": [[7.53, 4.217, 12.677], [1.604, 3.578, 8.575], [8.848, 1.873, 9.322], [10.394, 3.468, 10.617], [7.317, 5.707, 12.033], [8.522, 9.866, 9.963], [9.353, 1.175, 11.731], [4.144, 6.238, 10.791], [5.17, 9.141, 10.571], [5.848, 6.997, 8.938], [1.526, 3.075, 7.042], [8.261, 9.441, 5.311], [9.143, 2.495, 10.759], [1.726, 1.472, 6.976], [9.867, 6.646, 11.778], [3.597, 5.95, 14.284], [8.939, 3.014, 5.957], [4.393, 4.19, 6.984], [9.164, 0.213, 7.434], [5.529, 4.785, 5.925], [2.754, 9.874, 10.071], [5.599, 0.946, 6.139], [9.341, 0.075, 5.816], [2.567, 7.245, 18.49], [7.541, 5.536, 7.495], [2.897, 3.779, 6.378], [6.292, 3.611, 13.427], [0.413, 10.182, 5.554], [8.28, 0.438, 8.754], [2.987, 5.15, 12.965], [4.138, 5.215, 8.217], [7.196, 8.347, 5.943], [1.828, 5.148, 10.566], [7.741, 8.167, 12.125], [0.436, 0.221, 9.92], [0.476, 7.772, 11.454], [1.363, 9.516, 9.377], [7.938, 3.303, 11.416], [1.435, 9.415, 7.794], [3.192, 10.084, 5.906], [8.231, 4.339, 5.254], [10.265, 9.197, 12.062], [5.116, 2.912, 7.68], [6.744, 0.899, 8.469], [8.279, 6.804, 9.772], [7.1, 5.345, 5.935], [7.702, 2.66, 6.98], [7.386, 6.855, 8.439], [0.64, 8.143, 9.892], [7.171, 6.848, 5.255], [1.444, 3.617, 10.198], [4.358, 6.479, 9.173], [2.876, 0.976, 16.352], [8.787, 4.39, 13.76], [4.092, 9.235, 9.43], [8.293, 6.834, 11.394], [9.763, -0.164, 10.945], [1.708, 10.411, 6.538], [7.702, 8.119, 7.472], [9.097, 1.572, 5.165], [2.254, 2.129, 12.69], [2.325, 2.58, 11.087], [4.488, 10.1, 8.135], [6.295, 1.896, 7.278], [1.925, 7.34, 11.996], [1.882, 0.524, 12.886], [5.653, 8.899, 5.961], [4.717, 10.113, 6.526], [10.487, 3.394, 6.468], [9.653, 0.698, 14.246], [2.741, 5.949, 11.612], [3.502, 7.795, 8.827], [5.272, 5.427, 23.928], [1.613, 5.566, 20.356], [3.893, 7.002, 19.86], [6.711, 8.93, 22.402], [9.237, 8.484, 17.026], [6.217, 9.539, 13.926], [9.575, 7.798, 19.33], [9.543, -0.09, 20.036], [4.928, 3.0, 14.764], [3.574, -0.375, 15.676], [8.953, -0.363, 18.204], [7.734, 7.196, 17.545], [2.83, 5.429, 23.877], [1.46, 1.929, 22.396], [10.523, 8.929, 23.928], [5.596, 0.18, 22.11], [4.548, 7.066, 13.637], [5.879, -0.038, 19.652], [2.389, 0.36, 17.776], [10.845, 7.179, 22.114], [5.62, 9.702, 15.822], [5.597, 7.178, 22.115], [0.628, 9.224, 15.491], [10.846, 3.68, 22.112], [10.904, 6.239, 18.846], [2.83, 1.93, 23.87], [3.91, 2.172, 16.346], [9.376, 3.678, 23.505], [6.714, 1.929, 22.406], [9.451, 3.337, 18.28], [10.523, 5.428, 23.928], [7.71, 6.912, 19.616], [4.152, 9.474, 19.864], [5.596, 3.678, 22.114], [2.872, 0.177, 21.914], [3.7, 2.321, 13.424], [1.461, 5.43, 22.402], [2.83, 8.933, 23.875], [4.124, 3.677, 23.502], [8.081, 1.932, 23.884], [8.124, 3.674, 21.921], [6.064, 0.11, 17.719], [5.784, 3.651, 19.357], [2.511, 3.715, 19.743], [8.124, 0.184, 21.921], [1.688, 1.946, 20.334], [8.123, 7.179, 21.92], [5.271, 8.928, 23.926], [4.124, 0.177, 23.5], [9.306, 1.98, 16.711], [6.71, 5.428, 22.404], [4.068, 2.472, 19.287], [4.125, 7.177, 23.503], [8.081, 8.932, 23.875], [7.133, 9.036, 20.255], [2.874, 3.68, 21.916], [5.032, 7.902, 16.388], [9.375, 7.178, 23.504], [10.524, 1.928, 23.925], [10.845, 0.178, 22.11], [5.667, 4.799, 17.704], [1.01, 9.597, 20.074], [5.272, 1.926, 23.928], [4.128, 5.026, 19.852], [9.635, 1.774, 19.618], [2.557, 0.251, 19.709], [8.081, 5.43, 23.877], [9.115, 5.259, 19.056], [5.653, 7.177, 18.951], [2.873, 7.178, 21.92], [1.461, 8.929, 22.4], [9.376, 0.178, 23.504], [5.592, 8.233, 12.358], [10.847, 7.241, 17.128], [6.781, 5.245, 20.324], [6.441, 1.772, 20.3], [6.011, 6.399, 17.003], [2.297, 8.12, 16.453], [9.561, 4.556, 16.305], [6.971, 5.721, 15.532], [7.378, 2.776, 18.129], [7.604, 1.272, 16.928], [2.43, 6.606, 15.158], [1.054, 2.95, 13.392], [6.499, 1.633, 15.569], [10.103, 2.864, 14.832], [1.48, 1.404, 15.589], [0.928, 4.065, 18.424], [4.368, 4.837, 15.177], [8.683, 5.698, 15.205], [8.975, 7.545, 15.039], [0.848, 0.142, 14.385], [7.799, 9.756, 15.996], [8.39, 9.355, 13.952]]}, "run_times": ["melt and quench of 2 cells with the learned potential PET-MAD, 64 runs (166 atoms): 2,174 to 5,168 s each on 4 vCPUs (AMD EPYC, Intel Xeon).", "r²SCAN relaxation, 128 runs (166 atoms): 127 to 1,199 s each on 16 vCPUs (AMD EPYC, Intel Xeon).", "HSE06 single point, 3 runs (166 atoms): 508 to 997 s each on 16 vCPUs (AMD EPYC, Intel Xeon)."]}